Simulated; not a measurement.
{"formula": "Mg2Mn12P7", "space_group": "P-6", "property": "magnetic moments under pressure", "method": {"name": "r²SCAN, from cells of slightly less and more volume with the shape and atoms relaxed, at 0 K", "program": "dft", "known_error": "In our tests of r²SCAN on three strongly magnetic metals, the net moment's fall with pressure was within 12% of the measured one in two of them, but three times too small in YFe₂, and in 29 crystals whose d ln m/d ln V was 1 or more, another meta-GGA found no magnetic order in half, and typically differed by a factor of two in the rest."}, "notes": ["r²SCAN can give V, Cr or Mn moments that are too large, or that the real metal lacks, and may then make it far too soft. In one test, on ten metals in which a third or more of the atoms were of those elements and had at least 1 μB, three bulk moduli were 24 to 43% below the measured ones, and the rest within 18%.", "The remaining notes are on the crystal's structure and ground state.", "r²SCAN can give a metal moments that are too large, or that the real one lacks, and can choose the wrong order.", "r²SCAN's large moments on Mn made several metals' volumes over 5% too large in our tests."], "caution": "The crystal's structure or ground state is in some doubt; see the notes after the results.", "structure": {"cell": {"a": 9.419, "c": 3.634}, "sites": [["Mg", "1a", 0, 0, 0], ["Mg", "1d", "1/3", "2/3", 0.5], ["Mn", "3j", 0.0966, 0.382, 0], ["Mn", "3j", 0.3871, 0.2194, 0], ["Mn", "3k", 0.055, 0.768, 0.5], ["Mn", "3k", 0.5328, 0.1021, 0.5], ["P", "1e", "2/3", "1/3", 0], ["P", "3j", 0.0892, 0.6258, 0], ["P", "3k", 0.2436, 0.0435, 0.5]], "relaxed_in": "r²SCAN", "starting_structure": "a calculated one from the Alexandria database"}, "values": {"log_moment_slope_with_log_volume": 1.28, "hydrostatic_bulk_modulus_GPa": 98.2}, "ground_state": {"method": "r²SCAN", "program": "dft", "energy_above_hull_meV_per_atom": 30, "magnetic_order": "antiferromagnetic"}, "notes_on_the_results": {"notes": ["With 2% less and more volume (steps of 0.02 in ln V), and the shape and atoms relaxed, in the same magnetic order, the pressure changes by +2.09 and −1.84 GPa, which is a bulk modulus of 98.2 GPa. Each 1% of volume changes a by 0.30% and c by 0.39%.", "The integral of the spin density's size, which is 1.79 μB per atom, changes by −2.54% when squeezed and by +2.56% when stretched, so d ln m/d ln V is 1.28.", "The remaining notes are on the crystal's structure and ground state.", "A non-collinear magnetic order, of which none was calculated, is likely to be lower.", "In its magnetic order, a distortion strains the crystal by up to 0.4% and shifts atoms by up to 0.05 Å, which is averaged out in the structure that is given."]}, "run_times": {"this_property": ["r²SCAN relaxation in a fixed cell, 7 runs (42 atoms, 160 k-points, spin-polarised): from 2.4 min to 7.5 min (both of those: 5 steps) on 16 vCPUs, summing to 36 min."]}}